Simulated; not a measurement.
{"formula": "Ti5Sn2P2", "space_group": "Cmce", "property": "relaxed structure and formation energy", "method": {"name": "r²SCAN", "program": "dft", "known_error": "On compounds other than oxides and halides in our tests, it missed measured formation enthalpies by 0.06 eV per atom and volumes by 1.6% on average. Its competing phases and elements may have used any of our builds. Put on one zero, their energies agreed within 0.13 meV per atom in nine of ten, but about one magnetic run in fifty ended in another state."}, "notes": ["A learned potential took the relaxation's first steps, and DFT finished it. No distortion of lower symmetry was looked for, except any that an order of spins or orbitals brings, so the crystal may be unstable against one.", "The values with spin–orbit coupling rest on a further run, with no atom moved. All the others leave it out.", "The hull is built from a list of measured and predicted phases of these elements, in the same method. Most of those were relaxed by a learned potential and then loosely by DFT, which in a few left the potential's cell as it was.", "In our tests the cohesive energies of 22 transition metals missed by 0.4 eV per atom on average, and a compound carries its elements' errors in proportion.", "The states at the Fermi level are averaged over about 0.1 eV.", "A label such as Ti1 counts that element's sites, in the structure's order.", "Our list of phases has no other structure of this formula, so none was compared.", "r²SCAN puts grey tin, the reference for Sn, about 0.1 eV per atom too far below white tin, the metal (against the real difference in Mehl et al., arXiv:2010.07168). So a metal's formation energy can be about 0.1 eV too high for each Sn atom, as our fit to measured intermetallics also finds, with a wide scatter. That changes its energy above the hull only where elemental Sn is a competing phase."], "structure": {"cell": {"a": 13.455, "b": 6.829, "c": 6.703}, "sites": [["Ti", "4a", 0, 0, 0], ["Ti", "16g", 0.1116, 0.159, 0.3355], ["Sn", "8d", 0.2152, 0, 0], ["P", "8f", 0, 0.1346, 0.6335]], "relaxed_in": "r²SCAN", "before_relaxation": {"source": "a calculated one from the Alexandria database", "space_group": "Cmce", "cell": {"a": 13.557, "b": 6.826, "c": 6.696}, "sites": [["Ti", "4a", 0, 0, 0], ["Ti", "16g", 0.1113, 0.1604, 0.3346], ["Sn", "8d", 0.2164, 0, 0], ["P", "8f", 0, 0.1337, 0.6329]]}}, "values": {"formation_energy_eV_per_atom": -0.83, "energy_above_hull_meV_per_atom": 55, "cohesive_energy_eV_per_atom": 4.91, "band_gap_eV": 0.0, "states_at_fermi_level_per_eV_per_atom": 0.37, "unenhanced_sommerfeld_coefficient_mJ_per_K2_per_mol_of_atoms": 0.87, "density_g_per_cm3": 5.81, "volume_Å3_per_atom": 17.11, "magnetic_order": "none", "formation_energy_with_spin_orbit_eV_per_atom": -0.831, "band_gap_with_spin_orbit_eV": 0.0, "states_at_fermi_level_with_spin_orbit_per_eV_per_atom": 0.37, "dimensions_of_bonding": 3, "is_polar": false, "nearest_neighbours_Å": {"Ti–P": 2.46, "Ti–Sn": 2.8}, "neighbours": {"Ti1": "4 P (2 at 2.62 and 2 at 2.65 Å), 2 Sn at 2.90 Å and 8 Ti (4 at 2.91 and 4 at 2.98 Å)", "Ti2": "3 P (1 at 2.46 and 2 at 2.51 Å), 3 Sn (1 at 2.80, 1 at 2.86 and 1 at 2.93 Å) and 4 Ti at 2.91 to 3.10 Å", "Sn": "7 Ti at 2.80 to 2.93 Å and 4 Sn (2 at 3.48 and 2 at 3.54 Å)", "P": "8 Ti at 2.46 to 2.65 Å and 1 P at 2.57 Å"}, "lowest_mixture_of_other_formulas": [{"formula": "Ti5Sn3P", "space_group": "P6_3/mcm", "share_of_atoms": 0.571, "formation_energy_eV_per_atom": -0.665, "structure_is_by_analogy": true}, {"formula": "Ti3P2", "space_group": "Pnma", "share_of_atoms": 0.397, "formation_energy_eV_per_atom": -1.274, "structure_is_by_analogy": true}, {"formula": "Sn", "share_of_atoms": 0.032}], "energy_above_that_mixture_meV_per_atom": 55}, "notes_on_the_results": {"notes": ["Through its 4 P, Ti1 shares edges with 8 Ti, and corners with 12 Ti (Ti–P–Ti 130 to 141°). Through its 3 P, Ti2 shares a face with 1 Ti, edges with 4 Ti, and corners with 10 Ti (Ti–P–Ti 92 to 141°). That count leaves out Sn.", "The formation energy is relative to ω-Ti (lower in r²SCAN than its usual form), grey Sn and black P (measured enthalpies usually start from red P or else from white P, which lies higher).", "No lower state came from starting with parallel spins."]}, "run_times": {"relaxation_and_ground_state": ["The learned potential PET-MAD, first guess at the structure, which DFT may not use (18 atoms): 16 s on 4 vCPUs (AMD EPYC).", "r²SCAN single point, 2 runs (18 atoms): 23 s (120 k-points, light settings) and 27 s (36 k-points, spin-polarised) on 4 vCPUs (Intel Xeon).", "r²SCAN single point, 3 runs (18 atoms): from 9 s to 13 s (both of those: 120 k-points, spin-polarised, light settings) on 16 vCPUs, summing to 31 s.", "r²SCAN relaxation (18 atoms, 128 k-points, 6 steps): 18 s on 16 vCPUs (AMD EPYC).", "r²SCAN single point with band energies (18 atoms, 144 k-points, bands at 137 k-points): 19 s on 16 vCPUs (Intel Xeon).", "r²SCAN single point with density of states (18 atoms, 90 k-points, 720-point k-mesh for the density of states): 11 s on 16 vCPUs (AMD EPYC).", "r²SCAN+SOC single point with density of states (18 atoms, 90 k-points, 720-point k-mesh for the density of states): 50 s on 16 vCPUs (AMD EPYC).", "Together these used 39 vCPU-minutes."]}}